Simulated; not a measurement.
{"fragment": "F", "formula": "F", "covered_by": "F*, 9 in the cell, or 5.7 a nm²", "face": "PtSi(011)", "about": "Part of a network of reactions for the thermal atomic layer deposition of PtSi on itself. The slab was cut from the crystal at rev-vdW-DF2's lattice (a = 5.657, b = 3.626, c = 5.967 Å), and is 8.2 Å thick, with its lowest 50% of atoms held and Si outermost. In rev-vdW-DF2 it had the lowest surface energy of 37 endings of 9 low-index faces that aren't polar, each in its smallest cell, at chemical potentials midway between those of the film's equilibria with its two neighbouring solids. In rev-vdW-DF2's tests of this slab with Cl, CO and an adatom, a finer k-mesh than the energies' moved an energy of adsorption by up to 0.02 eV (1.4%), and more held layers by 0.11 eV (9.7%), where the percentages are of those energies' mean size.", "method": "Plane-wave PAW DFT in our DFT code. rev-vdW-DF2 made the structures and vibrations, from starts that learned potentials proposed, and r²SCAN+rVV10, optB88-vdW and RPBE are single points on those structures. optB88-vdW is close kin to rev-vdW-DF2, so their agreement shows little. RPBE has no dispersion, so it binds large fragments too weakly, to the slab and to each other. A star marks what is adsorbed. Energies are electronic, with no zero-point energy unless they say so. PET-MAD ran with D3 dispersion. The slab is Pt48Si48, with its lowest 48 atoms held, in a cell of 1.58 nm² by 22.5 Å, with a dipole correction. Its k-mesh is 2×2 shifted for structures and 2×2 shifted for energies, which are extrapolated from a Gaussian smearing of 0.2 eV. Each energy had a search for lower electronic states. rev-vdW-DF2's also tested for a magnet, and the other methods have spin only where it found one. In a bond or a structure the slab's atoms are marked (s) and the layer's (l), and z is from the slab's highest atom under the layer alone. Atoms count as bonded within 1.22 times the sum of their covalent radii plus 0.1 Å, and hollows of different stacking aren't told apart. Wavenumbers are with the slab held still, so by the reduced mass the stretch of a bond to one of its atoms is too low, by up to about half where that atom is much the lighter. The layer is held still too, so the stretch of a heavy atom's bond to one of its light atoms can be several times too low. The layer's copies are spectators, and whatever the equation names is added to them. Every structure has that same count, which stay whole on the slab but are arranged anew, and its energy is taken against the layer alone, as its own search arranged it, which needn't be the lowest way. What is added can squeeze the spectators into the rest of a small cell, which can cost more than on a wide face at this coverage. Only a metal atom that is added, bare or in a complex, may bond to spectators, and not if one of its ligands is their like. Any other bond to one counts as another species, and so as another step. Whether such a layer would form, or last at a process's temperature, isn't tested here.", "the_layer_alone_in_rev-vdW-DF2": {"copies_by_their_bonds": {"F to 1 Si": 9}, "it_rebuilds_the_face": "It moves atoms of the slab by up to about 0.8 Å."}, "known_errors": ["Against 9 binding energies of H, O and small molecules on Ru, Rh and Ir, derived from measurements, the mean absolute error was 0.33 eV (29% of the mean size) in rev-vdW-DF2, 0.49 (43%) in r²SCAN+rVV10, 0.33 (29%) in optB88-vdW and 0.29 (25%) in RPBE. In rev-vdW-DF2, all of them were too strong. RPBE's error is mostly that of NH₃ and two alkanes, which it binds too weakly or not at all. In rev-vdW-DF2, 7 differences between them of over 0.2 eV (0.61 on average) were 25% off, and 100% had the right sign. So rev-vdW-DF2 missed our pass mark (0.2 eV and 25%, with differences under 50% off and 85% right in sign). Trends between faces are barely tested. No measured case had a halogen, a precursor or a large ligand, or was on Mo or a compound.", "That check is of clean faces. Among spectators only two values were checked, water's binding among O on Ru and CO's barrier to burning among O on Rh (with 0.44 of a layer, against the measured 0.5), and the mean absolute error was 0.18 eV (20% of the mean size) in rev-vdW-DF2, 0.33 (37%) in r²SCAN+rVV10, 0.18 (21%) in optB88-vdW and 0.27 (30%) in RPBE. These are too few for a pass.", "A lower arrangement may exist. A fragment that is no step's reactant has seldom had such a start.", "Of 161 random states and tops on covered faces, a search twice as long from another seed found one lower by over 0.1 eV for 29 (18%), by 1.12 eV at most, and only a higher one for 25. It found one for 1 of the 2 that had none.", "In 14 random cases with no spin in the narrower cells, VASP's r²SCAN+rVV10 gave the saddles' heights over their two ends within 0.008 eV of this program's on average (1.0% of their mean size), and 0.04 eV at worst."], "search": "The learned potential PET-MAD relaxed 116 starts, and then 64 changes to the lowest. Some were set aside, as one of the slab's atoms left its site (42 starts). Another learned potential relaxed the lowest again. DFT relaxed 6 of the proposed structures.", "reaction": "F(g) → F*", "its_energy_eV": {"covered": {"rev-vdW-DF2": -4.65, "r²SCAN+rVV10": -4.55, "optB88-vdW": -4.72, "RPBE": -4.17, "range": "0.55 eV, 12% of their mean size (0.17 eV without RPBE)", "signs": "agree"}, "clean": {"rev-vdW-DF2": -5.69, "r²SCAN+rVV10": -5.71, "optB88-vdW": -5.66, "RPBE": -5.3}}, "rise_from_the_clean_face_eV": {"rev-vdW-DF2": 1.05, "r²SCAN+rVV10": 1.15, "optB88-vdW": 0.94, "RPBE": 1.13, "range": "0.21 eV, 20% of their mean size (0.21 eV without RPBE)", "signs": "agree"}, "in_rev-vdW-DF2": {"bonded": "F to 1 Si", "bonded_on_the_clean_face": "F to 1 Si", "bonds_to_the_slab_Å": {"F1–Si(s)": [1.59]}, "bader_charge_e": -0.84, "work_function_eV": {"the_layer_alone": 6.22, "with_it": 6.26}, "to_the_nearest_spectators_Å": ["F1–F(l) 2.52", "F1–F(l) 3.09", "F1–F(l) 3.47"], "structure_Å": "F1 0.00 0.00 1.52; Si(s) -0.81 0.79 0.40; F(l) -2.04 1.43 1.18; F(l) 2.70 -1.45 1.17; F(l) -2.95 -1.77 1.08"}, "notes_on_the_results": {"doubts": ["F*, with the layer, moves an atom of the slab by about 1.79 Å, so it doesn't simply lie on the face as that was cut."]}, "run_times": ["a search for a fragment's layers with the learned potential PET-MAD (120 atoms): 4,439 s on 16 vCPUs (AMD EPYC).", "anneals by molecular dynamics, and relaxations with a learned potential, and not DFT, 2 runs (105 to 106 atoms): 101 to 103 s each on one shared H100.", "relaxations with a learned potential, and not DFT, 3 runs (105 to 106 atoms): 1 to 2 s each on one shared H100.", "rev-vdW-DF2 relaxation of a slab in our DFT code, 13 runs (105 to 106 atoms): 55 to 232 s each on 16 vCPUs (AMD EPYC, Intel Xeon).", "rev-vdW-DF2 single point on a slab in our DFT code, with a search for lower electronic states, 7 runs (105 to 106 atoms): 26 to 449 s each on 16 vCPUs (AMD EPYC, Intel Xeon).", "a search for a fragment's poses with the learned potential PET-MAD (97 atoms): 52 s on 16 vCPUs (AMD EPYC).", "a search for a fragment's poses among spectators with the learned potential PET-MAD (106 atoms): 899 s on 16 vCPUs (Intel Xeon).", "r²SCAN+rVV10 single point on a slab in our DFT code, with a search for lower electronic states, 3 runs (105 to 106 atoms): 110 to 135 s each on 16 vCPUs (AMD EPYC).", "optB88-vdW single point on a slab in our DFT code, with a search for lower electronic states, 3 runs (105 to 106 atoms): 58 to 63 s each on 16 vCPUs (Intel Xeon).", "RPBE single point on a slab in our DFT code, with a search for lower electronic states, 3 runs (105 to 106 atoms): 22 to 61 s each on 16 vCPUs (AMD EPYC, Intel Xeon).", "rev-vdW-DF2 force constants of an adsorbate by finite differences in our DFT code (106 atoms): 106 s on 16 vCPUs (AMD EPYC)."]}